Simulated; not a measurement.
{"what": "the Ti 2p XPS line, atom by atom", "series": ["the Ti 2p line in this stack, by the atom's bonds and depth, with typical atoms of the commonest and the most unlike bondings", "the Ti 2p line of Ti in each bonding at an interface, from that of the TiN electrode there, by the stack"], "stack": "amorphous ZrO₂ between TiN(001) electrodes", "model": "The clean cell has 286 atoms and an area of 116 Å², with sides of 10.8 and 10.8 Å. It repeats the electrode and the oxide with no vacuum, so it's a shorted capacitor with two interfaces, whose outer planes of metal are 19.0 Å apart. The electrode is 5 atomic planes of rock-salt TiN(001). It has r²SCAN's lattice. The oxide has its exact formula, with no further oxygen for the electrode. So thin a glass lies partly in layers along the electrodes. The learned potential PET-MAD melted the oxide and cooled it over 19 ps to its bulk's density, with springs that kept the electrode whole and the layers from mixing. r²SCAN took the lowest of 2 such stacks, moved oxygen between its faces and its middle to let out a frozen charge, tried 28 local disturbances on it (none of the last round lowered it by over 0.06 eV), and relaxed its atoms and period. It is one model, and a real interface has many structures. A barrier comes from a straight line through the oxide's inner potentials, extended towards the metal, though in a glass they can bend. ", "method": "XPS binding energies by ΔSCF in VASP 6.6.1, with plane waves to 420 eV and PAW potentials, in the meta-GGA r²SCAN, the meta-GGA LAK and the GGA PBEsol, each self-consistent. A binding energy is the total energy with one core electron taken from one atom, less the ground state's, with the atoms held. The valence electrons relax about the hole. The hole is spherical and has no spin, and the other core electrons are frozen, so there are no multiplets, spin–orbit splittings, satellites or widths. The structures were relaxed beforehand in our DFT code's r²SCAN. The runs have the one k-point (¼, ¼, 0), 0.2 eV of Gaussian smearing and no spin. The electron goes to the Fermi level, so the cell stays neutral. The hole's periodic images are removed by this study's own model of a Gaussian charge between grounded plates, with the oxide's calculated optical permittivity. The metal's electrons screen the hole, partly on its own atom, whose gain is counted in the bands within about 1 eV of the Fermi level. Holes are made only in the metal and within about 5.5 Å of it, since in so small a cell a further one and its images can pull the oxide's conduction band down to the Fermi level. The PAW files are N, O, Ti_sv and Zr_sv. Where mixing didn't settle, a run went on by direct minimisation, and any error from FEXCP is that first try's.", "known_errors": "Against measurements, this study's HSE06 values (r²SCAN's at metals) were off on average by 0.32 eV (28.4%) in 55 shifts of atoms at interfaces or defects (with the right sign in 50 of the 51 of 0.3 eV or more), 0.33 eV (12.1%) in 16 shifts between layers (with the right sign in 16 of the 16 of 0.3 eV or more) and 0.42 eV (42% of a typical shift of 1 eV) in 38 lines counted from another element's or from a metal's Fermi level. Our marks are 25% with nine right signs in ten for each of the first two groups, and 0.5 eV for the third. By those, the first misses. Without GeO₂'s values, whose miss led us to change Ge's PAW file, the first group was 0.29 eV (26.6%) off, and the first misses. 49 more measured values have no calculated one. A measured peak's assignment to a bonding is itself often inferred, and some were measured on another shell, as Ga's and Ge's 3d. As a test of the frozen core, HSE06's shifts between gas molecules were set against all-electron ΔSCF in PySCF: Ti 2p was, in one shift, 0.29 eV (7%) too large. The oxide's binding energies include this model's interface dipole, and are probably too high: against 18 measurements, such stacks' barriers for electrons in our DFT code's HSE06 were 0.8 eV off on average (25%) with oxidised interfaces and 1.3 eV (42%) with stoichiometric ones, mostly too low. In r²SCAN, in two stacks on Ru, a 4 × 4 mesh of k-points lowered the metal's line by 0.12 to 0.13 eV, which can be most of a metal atom's shift, and six of the oxide's by up to 0.06 eV (6% of a shift of 1 eV). In four stacks, twice the area moved eight of the oxide's lines by −0.07 to +0.12 eV. It raised most those whose hole draws part of an electron into the oxide, as happens where the barrier is low. ", "conventions": "A shift is positive where the binding energy is higher, and counts from a layer's mean line in the clean stack: Ti 2p from that of the electrode. A mean line is that of the layer's regular inner atoms, with their mean initial state and the mean screening of up to three of them. In the oxide they are those 3 to 5.5 Å from the metal, which screens them more than it would a thick film, and so unevenly that this zero is uncertain by a few tenths of an eV. A shift's initial-state part is that of the core's Kohn–Sham level in the ground state, and its final-state part is the rest, which comes from how the hole is screened. Each binding energy is calculated as a difference from the same line in a gas, and put on an absolute scale by the measured Ti 2p₃/₂ at 465.4 eV in TiCl₄ (as given in Kahk, Faraday Discuss., 236, 364, 2022). A shift uses no measured value. Bader charges are our DFT code's, in r²SCAN, without the hole. Atoms keep their numbers in the clean stack. A depth counts from the plane that divides two layers, which an interface's own atoms can lie on either side of.", "mean_lines": [{"line": "Ti 2p", "layer": "electrode", "inner_atoms": 13, "of_which_a_hole_counts_in_the_mean": 1, "shift_eV": "the zero", "Ti 2p₃/₂ binding energy from the Fermi level, eV": {"r²SCAN": 455.13, "LAK": 454.99, "PBEsol": 455.57}, "standard_deviation_of_their_initial_state_shifts_in_PBEsol_eV": 0.03}], "atoms_with_a_hole": [{"atom": "Ti77", "place": "4.2 Å into the electrode from the electrode's outer plane at interface 1", "bonds_angstrom": {"N99": 2.091, "N75": 2.116, "N70": 2.117, "N69": 2.117, "N59": 2.118, "N47": 2.133}, "bader_charge": 1.83, "Ti 2p shift, eV": {"r²SCAN": 0.0, "LAK": 0.02, "PBEsol": 0.0}, "parts_of_PBEsol's_shift_eV": {"initial_state": 0.0, "final_state": 0.0}, "Ti 2p₃/₂ binding energy from the Fermi level, eV": {"r²SCAN": 455.14, "LAK": 455.01, "PBEsol": 455.58}}, {"atom": "Ti109", "place": "in the electrode's outer plane at interface 1", "bonds_angstrom": {"N105": 2.041, "N79": 2.071, "N107": 2.122, "N115": 2.126, "N106": 2.142}, "bader_charge": 1.69, "Ti 2p shift, eV": {"r²SCAN": -0.08, "LAK": -0.02, "PBEsol": -0.15}, "parts_of_PBEsol's_shift_eV": {"initial_state": -0.21, "final_state": 0.06}, "Ti 2p₃/₂ binding energy from the Fermi level, eV": {"r²SCAN": 455.05, "LAK": 454.97, "PBEsol": 455.42}}, {"atom": "Ti128", "place": "in the electrode's outer plane at interface 1", "bonds_angstrom": {"N120": 2.076, "N108": 2.096, "N98": 2.099, "N127": 2.129, "N121": 2.131, "O235": 2.132}, "bader_charge": 1.93, "Ti 2p shift, eV": {"r²SCAN": 0.26, "LAK": 0.3, "PBEsol": 0.2}, "parts_of_PBEsol's_shift_eV": {"initial_state": 0.25, "final_state": -0.05}, "Ti 2p₃/₂ binding energy from the Fermi level, eV": {"r²SCAN": 455.39, "LAK": 455.29, "PBEsol": 455.77}}], "agreement_of_the_functionals_on_those_shifts": {"margin": 0.1, "all methods": {"on_each_atom's_sign": {"agree": 1, "disagree": 0, "too_close_to_tell": 2}, "on_each_pair's_order": {"agree": 2, "disagree": 0, "too_close_to_tell": 1}}, "LAK against r²SCAN": {"on_each_atom's_sign": {"agree": 1, "disagree": 0, "too_close_to_tell": 2}, "on_each_pair's_order": {"agree": 2, "disagree": 0, "too_close_to_tell": 1}, "mean_difference": 0.04, "mean_absolute_difference_as_percent_of_the_mean_size": 35.3, "mean_absolute_difference_in_changes_between_atoms_as_percent_of_their_mean_size": 11.8}, "PBEsol against r²SCAN": {"on_each_atom's_sign": {"agree": 1, "disagree": 0, "too_close_to_tell": 2}, "on_each_pair's_order": {"agree": 2, "disagree": 0, "too_close_to_tell": 1}, "mean_difference": -0.0433, "mean_absolute_difference_as_percent_of_the_mean_size": 38.2, "mean_absolute_difference_in_changes_between_atoms_as_percent_of_their_mean_size": 20.6}}, "PBEsol's initial-state shifts of all the Ti atoms, with no hole": [{"layer": "electrode", "bonded_to": "five N", "atoms": 1, "mean_eV": -0.21}, {"layer": "electrode", "bonded_to": "six N", "atoms": 39, "mean_eV": -0.06, "range_eV": [-0.13, 0.05]}, {"layer": "electrode", "bonded_to": "five N and one O", "atoms": 25, "mean_eV": 0.17, "range_eV": [0.0, 0.38]}], "median minutes for one hole on 32 CPUs, with each functional starting from the last one's orbitals": {"PBEsol": 9.3, "r²SCAN": 6.6, "LAK": 5.6}, "run_times": ["single points of the ground state in VASP, in PBEsol, then r²SCAN, then LAK (286 atoms): 2,595 s on 32 vCPUs (AMD EPYC).", "single points with a core hole in VASP, in PBEsol, then r²SCAN, then LAK, 3 runs (286 atoms): 1,072 to 2,553 s each on 32 vCPUs (AMD EPYC)."]}